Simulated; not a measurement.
{"formula": "HfRuSb", "space_group": "F-43m", "property": "relaxed structure and formation energy", "method": {"name": "r²SCAN", "program": "dft", "known_error": "On compounds other than oxides and halides in our tests, it missed measured formation enthalpies by 0.06 eV per atom and volumes by 1.6% on average. Its competing phases and elements may have used one too. Put on one zero, their energies agreed within 0.13 meV per atom in nine of ten, but about one magnetic run in fifty ended in another state."}, "notes": ["A learned potential took the relaxation's first steps, and DFT finished it. No distortion of lower symmetry was looked for, except any that an order of spins or orbitals brings, so the crystal may be unstable against one.", "The values with spin–orbit coupling rest on a further run, with no atom moved. All the others leave it out.", "The hull is built from a list of measured and predicted phases of these elements, in the same method. Most of those were relaxed by a learned potential and then loosely by DFT, which in a few left the potential's cell as it was.", "In our tests the cohesive energies of 22 transition metals missed by 0.4 eV per atom on average, and a compound carries its elements' errors in proportion.", "The states at the Fermi level are averaged over about 0.1 eV.", "The formation energy is relative to hcp Hf, hcp Ru and rhombohedral Sb."], "values": {"formation_energy_eV_per_atom": -0.603, "energy_above_hull_meV_per_atom": 58, "cohesive_energy_eV_per_atom": 5.67, "band_gap_eV": 0.0, "states_at_fermi_level_per_eV_per_atom": 1.12, "unenhanced_sommerfeld_coefficient_mJ_per_K2_per_mol_of_atoms": 2.65, "density_g_per_cm3": 10.75, "volume_Å3_per_atom": 20.67, "magnetic_order": "none", "formation_energy_with_spin_orbit_eV_per_atom": -0.6, "band_gap_with_spin_orbit_eV": 0.0, "states_at_fermi_level_with_spin_orbit_per_eV_per_atom": 1.15, "dimensions_of_bonding": 3, "is_polar": false, "nearest_neighbours_Å": {"Hf–Ru": 2.72, "Ru–Sb": 2.72}, "neighbours": {"Hf": "4 Ru at 2.72 Å and 6 Sb at 3.14 Å", "Ru": "4 Sb at 2.72 Å and 4 Hf at 2.72 Å", "Sb": "4 Ru at 2.72 Å and 6 Hf at 3.14 Å"}, "lowest_mixture_of_other_formulas": [{"formula": "Hf2Ru3Sb2", "space_group": "R3m", "share_of_atoms": 0.778, "formation_energy_eV_per_atom": -0.672, "structure_is_from": "OQMD"}, {"formula": "HfSb", "space_group": "Cmcm", "share_of_atoms": 0.222, "formation_energy_eV_per_atom": -0.624, "structure_is_from": "the Materials Project"}], "energy_above_that_mixture_meV_per_atom": 58}, "structure": {"cell": {"a": 6.283}, "sites": [["Hf", "4a", 0, 0, 0], ["Ru", "4c", 0.25, 0.25, 0.25], ["Sb", "4b", 0.5, 0.5, 0.5]], "relaxed_in": "r²SCAN", "before_relaxation": {"source": "a calculated one from the Materials Project", "space_group": "F-43m", "cell": {"a": 6.318}, "sites": [["Hf", "4a", 0, 0, 0], ["Ru", "4c", 0.25, 0.25, 0.25], ["Sb", "4b", 0.5, 0.5, 0.5]]}}, "notes_on_the_results": {"notes": ["Learned potentials relaxed some other structures of this formula and put them higher, and DFT didn't calculate them. The nearest are in space groups Ima2 and P-62m, and are estimated to lie about 100 and 110 meV per atom higher.", "The relaxed crystal is itself among the listed phases, one from the Materials Project, and the Materials Project or the COD lists a sample in its space group.", "No lower state came from starting with parallel or opposed spins."]}, "run_times": {"relaxation_and_ground_state": ["r²SCAN single point, 11 runs: from 5 s (3 atoms, 8×8×8 k-mesh, light settings) to 20 s (6 atoms, 256 k-points, spin-polarised, light settings) on 4 vCPUs (AMD EPYC), summing to 2.2 min.", "r²SCAN relaxation, 2 runs (3 atoms): 9 s (9×9×9 k-mesh, 4 steps) and 20 s (15×15×15 k-mesh, 3 steps) on 4 vCPUs (AMD EPYC).", "r²SCAN single point with band energies (3 atoms, 9×9×9 k-mesh, bands at 132 k-points): 11 s on 4 vCPUs (AMD EPYC).", "r²SCAN single point with density of states (3 atoms, 13×13×13 k-mesh): 10 s on 4 vCPUs (AMD EPYC).", "r²SCAN+SOC single point with density of states (3 atoms, 13×13×13 k-mesh): 7 s on 16 vCPUs (AMD EPYC).", "Together these used 14 vCPU-minutes."]}}